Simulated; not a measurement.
{"formula": "Ca2LaAg3", "space_group": "P4/mmm", "property": "optical response and colour of a metal", "method": {"name": "r²SCAN", "program": "dft", "known_error": "In our tests on 21 metals, its reflectance near 633 nm missed the measured one by 4 percentage points in the median, but by 19 to 28 in copper, TiN and AuAl₂, and in an earlier test by 38 in VN."}, "notes": ["The spectrum is that of independent particles, without local fields or spin–orbit coupling. The free electrons' damping isn't calculated, but taken as 0.1 eV. The transitions between bands are smeared by 0.1 eV, and their lifetimes, which would smooth peaks and dips, are left out.", "A reflectance is a flat surface's at normal incidence, and the colour is that of its mirror reflection in daylight. They and ε are means over polarisations. The film is free-standing and has that mean ε, and the sunlight is AM1.5G. The sphere is far smaller than the wavelength, and a value for a range is a mean over photon energy. The dip is the lowest clear local minimum from 390 to 750 nm, and its place is only rough.", "r²SCAN puts the filled d bands of Ag too high, so any transitions from them begin too low, in a true metal by some tenths of an eV. r²SCAN misplaces the f levels of La, so the transitions from or to them are unreliable.", "The lowest plasmon is taken as the first energy at which ε₁ rises through zero with an ε₂ under 2, or under 5 if that zero is sharp. The strongest peak of energy loss can lie far higher. Over 8 eV ε₁ often grazes zero, so the plasmon can be many eV wide, and another zero could have counted. Its energy hasn't been tested against measurement."], "structure": {"cell": {"a": 3.72, "c": 11.255}, "sites": [["Ca", "2g", 0, 0, 0.3371], ["La", "1a", 0, 0, 0], ["Ag", "1d", 0.5, 0.5, 0.5], ["Ag", "2h", 0.5, 0.5, 0.1733]], "relaxed_in": "r²SCAN", "starting_structure": "a calculated one from the Alexandria database"}, "values": {"unscreened_plasma_energy_of_free_electrons_eV": 4.52, "least_unscreened_plasma_energy_over_polarisations_eV": 3.9, "polarisation_of_plasmon_and_onset": "across c", "lowest_plasmon_eV": 10.26, "interband_onset_eV": null, "reflectance_percent": {"450 nm": 47, "550 nm": 56, "633 nm": 55, "650 nm": 58}, "permittivity_at_633_nm": {"ε1": -5.0, "ε2": 8.2}, "dip_in_reflectance": {"wavelength_nm": 600, "reflectance_percent": 53}, "interband_ε2": {"0.5 eV": 73, "0.75 eV": 44, "1 eV": 22, "1.25 eV": 13, "1.5 eV": 9.9, "2 eV": 8.2, "3 eV": 5.4, "5 eV": 4.1}, "plasmonic_quality_−ε1/ε2_at_633_nm": 0.61, "colour_CIELAB": {"L*": 79, "a*": -4, "b*": 7, "C*": 8}, "sunlight_absorbed_by_an_opaque_piece_percent": 34, "daylight_through_a_10_nm_film_percent": 43, "width_of_hyperbolic_range_eV": 0.0, "absorption_of_a_small_sphere_in_water_um2_per_um3": {"400 to 700 nm": 37, "700 to 1350 nm": 6.6}, "mean_interband_ε2_from_800_to_2500_nm": 29}, "ground_state": {"method": "r²SCAN", "program": "dft", "energy_above_hull_meV_per_atom": 28, "magnetic_order": "none"}, "notes_on_the_results": {"notes": ["The free electrons' plasma energy is 4.52 eV (4.8 across c and 3.9 along c). The plasmon is given for light polarised across c, where the crystal conducts best. That polarisation's ε₁ first rises through zero at 3.73 eV, but with an ε₂ of 3.7 that is too damped to count as a plasmon. With such a loss a zero counts only if its width is under a fifth of its energy, and this one's width is 1.87 eV. The lowest zero that is sharp, or has little loss, is the plasmon at 10.26 eV.", "Up to 8 eV, the mean ε₂ of the transitions between bands has a local peak of 5.6 at 4.5 eV. For light polarised across c, the ε₂ of the transitions between bands is already over 1 at 0.3 eV, the lowest energy that is looked at, so no onset is given. A clear window, in which it stays under 1 just above the plasmon, is looked for only where the plasmon lies under 5 eV.", "At 633 nm, depending on the polarisation, it reflects 56% across c and 54% along c, a contrast of 3 points by the unrounded values.", "Between 0.5 and 5 eV, a small sphere of it in water absorbs with its most prominent peak at 3.44 eV, where its cross-section for each volume is 73 μm² per μm³ and ε is −2.2 + 4.5i for the polarisation that absorbs most. The sphere's plasmon needs ε₁ near −3.5 and a small ε₂.", "From 4.91 eV to 5.46 eV, ε₁ is negative for one polarisation and positive for another, and that is the widest of several such stretches. But to count as hyperbolic it has to be larger in size than ε₂ in both, and no such range is 0.05 eV wide. Within that stretch it comes nearest at 5.00 eV, where ε is −0.63 + 4.3i across c and 0.35 + 3.8i along c."]}, "run_times": {"this_property": ["r²SCAN single point with independent-particle optics (6 atoms, 384 k-points, 192-point k-mesh for the optics, 112 bands, k·p interpolation between the k-points): 41 s on 4 vCPUs (AMD EPYC)."]}}